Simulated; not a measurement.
{"formula": "RbZnInO3", "space_group": "P2_1/m", "property": "spin–orbit splittings at the band edges", "method": {"name": "r²SCAN with spin–orbit coupling", "program": "dft", "known_error": "In our tests on 11 semiconductors with no atom heavier than tellurium, r²SCAN's split-off energies were typically 5% under the measured ones (in Carrier and Wei, arXiv:cond-mat/0403409), while its gaps are usually too narrow, and its spin splittings have had only one test against measurement (Sakano et al., arXiv:1205.3005)."}, "notes": ["The bands, and so the gap, were made self-consistent with spin–orbit coupling, with no atom moved.", "The crystal has an inversion, which with time reversal keeps every level twofold, so no band's spins are split.", "Coordinates of k are in the reciprocal axes of the conventional cell.", "The remaining notes are on the crystal's structure and ground state.", "The gap of an oxide of Zn, Cd, In or tetravalent Sn in r²SCAN is often half the real one."], "structure": {"cell": {"a": 6.551, "b": 3.284, "c": 9.726, "beta": 108.94}, "sites": [["Rb", "2e", 0.201, 0.25, 0.1969], ["Zn", "2e", 0.3876, 0.25, 0.8936], ["In", "2e", 0.8139, 0.25, 0.3852], ["O", "2e", 0.4043, 0.25, 0.6952], ["O", "2e", 0.7086, 0.25, 0.0426], ["O", "2e", 0.9585, 0.25, 0.6144]], "relaxed_in": "r²SCAN", "starting_structure": "a calculated one from the Alexandria database"}, "values": {"r²SCAN_gap_without_the_coupling_eV": 1.81, "r²SCAN_gap_with_the_coupling_eV": 1.81, "valence_top_at": "zone-boundary point k = (0.5, 0, 0)", "conduction_bottom_at": "Γ", "valence_spin_splitting_meV": 0, "valence_spin_splitting_coefficient_α_eV_Å": 0, "conduction_spin_splitting_meV": 0, "conduction_spin_splitting_coefficient_α_eV_Å": 0}, "ground_state": {"method": "r²SCAN", "program": "dft", "energy_above_hull_meV_per_atom": 88, "magnetic_order": "none"}, "notes_on_the_results": {"notes": ["Without the coupling, neither edge is a threefold level that lies clear of the other bands, so no split-off energy is given."]}, "run_times": {"this_property": ["r²SCAN+SOC single point with band energies (12 atoms, 48 k-points, with a search for the band edges over many further k-points): 11 s on 16 vCPUs (Intel Xeon)."]}}